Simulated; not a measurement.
{"formula": "LiGaSiO4", "space_group": "Pna2_1", "property": "Bader charges", "method": {"name": "r²SCAN, with Bader's analysis of the density", "program": "our DFT code", "known_error": "In our tests on over 100 crystals, our DFT code's and VASP's mean charges of an element differed by 0.01 e in the median, and by about 0.3 e at most, in perchlorates, where our DFT code's match a calculation with all the electrons."}, "notes": ["A Bader charge is not an oxidation state: in a salt it's usually smaller, and in an alloy it also counts how the atoms share the space.", "Our own script averages the atoms' charges, and gives any maximum of the density on a bond between two like atoms of a non-metal or metalloid to those atoms.", "The remaining notes are on the crystal's structure and ground state.", "The gap in r²SCAN is typically 20 to 30% too narrow, by our tests."], "structure": {"cell": {"a": 10.106, "b": 6.632, "c": 4.965}, "sites": [["Li", "4a", 0.1486, 0.0096, 0], ["Ga", "4a", 0.1702, 0.5103, 0.0036], ["Si", "4a", 0.0925, 0.2701, 0.5047], ["O", "4a", 0.0651, 0.7333, 0.9389], ["O", "4a", 0.1194, 0.2796, 0.8285], ["O", "4a", 0.1592, 0.0627, 0.3914], ["O", "4a", 0.1682, 0.4613, 0.3678]], "relaxed_in": "r²SCAN", "starting_structure": "a calculated one from the Materials Cloud three-dimensional crystals database, as copied in the data set Massive Atomic Diversity"}, "values": {"mean_charges_e": {"Li": 0.91, "Ga": 1.99, "Si": 3.32, "O": -1.55}, "mean_basin_volumes_Å3": {"Li": 3.3, "Ga": 8.6, "Si": 2.8, "O": 17.1}}, "ground_state": {"method": "r²SCAN", "program": "our DFT code", "energy_above_hull_meV_per_atom": 25, "magnetic_order": "none"}, "notes_on_the_results": {"notes": ["The remaining notes are on the crystal's structure and ground state.", "The crystal lies 25 meV per atom above another structure of this formula, a measured one (COD 8104244) in space group R3."]}, "run_times": {"this_property": ["Our DFT code, r²SCAN single point with Bader charges (28 atoms, 120 k-points): 21 s on 16 vCPUs (AMD EPYC)."]}}